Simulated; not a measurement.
{"formula": "CaMg2F6", "space_group": "C2/m", "property": "effective masses", "method": {"name": "r²SCAN without spin–orbit coupling or phonons, as the bare bands' conductivity masses, averaged over each edge's carriers at 300 K", "program": "The DFT code and BoltzTraP2 26.3.1", "known_error": "We have no test on bands as narrow as its holes', whose masses depend strongly on the functional, and whose real carriers often hop as small polarons, while in our tests the electrons' masses of 12 semiconductors were 8% off HSE06's."}, "notes": ["A carrier's mass is the harmonic mean over directions.", "The distance to the next band is the least at one k-point, among the states within 0.1 eV of the edge.", "Coordinates of k are in the reciprocal axes of the conventional cell.", "The remaining notes are on the crystal's structure and ground state.", "The gap of a halide in r²SCAN is typically 25 to 35% too narrow, by our tests."], "structure": {"cell": {"a": 9.929, "b": 3.816, "c": 7.023, "beta": 118.04}, "sites": [["Ca", "2a", 0, 0, 0], ["Mg", "4i", 0.1732, 0, 0.5976], ["F", "4i", 0.0158, 0, 0.69], ["F", "4i", 0.2926, 0, 0.4208], ["F", "4i", 0.3482, 0, 0.8833]], "relaxed_in": "r²SCAN", "starting_structure": "a calculated one from the Alexandria database"}, "values": {"electron_mass_mₑ": 0.6, "electron_masses_by_direction_mₑ": {"at 12° from the normal to the bc plane": 0.58, "across that direction": 0.61}, "electron_density_of_states_mass_mₑ": 0.59, "effective_density_of_conduction_states_at_300_K_per_cm3": 1.1e+19, "conduction_bottom_at": "Γ", "distance_to_the_next_conduction_band_eV": 2.09, "hole_mass_mₑ": 13, "hole_masses_by_direction_mₑ": {"at 14° from the normal to the bc plane": 8.3, "along b": 16, "at 14° from c": 23}, "hole_density_of_states_mass_mₑ": 23, "effective_density_of_valence_states_at_300_K_per_cm3": 2.7e+21, "valence_top_at": "near k = (0.31, 0, −0.56)", "distance_to_the_next_valence_band_eV": 0.0}, "ground_state": {"method": "r²SCAN", "program": "dft", "energy_above_hull_meV_per_atom": 41, "magnetic_order": "none"}, "run_times": {"this_property": ["r²SCAN single point with band energies, 3 runs (9 atoms, 100 k-points): from 7 s (bands at 1 k-point) to 14 s (bands at 168 k-points) on 4 vCPUs (AMD EPYC), summing to 32 s.", "r²SCAN single point with band energies, 3 runs (9 atoms, 100 k-points): from 7 s to 14 s (both of those: bands at 320 k-points) on 16 vCPUs (AMD EPYC), summing to 29 s.", "BoltzTraP2, band interpolation and Boltzmann transport (9 atoms, 6 bands, 567 irreducible k-points): 8 s on 4 vCPUs (AMD EPYC).", "Together these used 10 vCPU-minutes."]}}